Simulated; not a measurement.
{"formula": "NiSe2", "space_group": "Pa-3", "property": "sound speeds, the Debye temperature, and rough estimates of the thermal conductivity", "method": {"name": "Christoffel's equation for sound, starting from the crystal as relaxed in revPBE", "program": "dft", "run_in": "revPBE", "by_quantity": ["Debye temperature, longitudinal speed of sound, transverse speed of sound: revPBE, from the elastic constants"], "in_general": "The elastic constants, from strained cells in the ground state's own method, give the speeds and the Debye temperature. Cahill's model gives the conductivity of a glass, and Slack's formula a rough one for the crystal, with no scattering calculated and the anharmonicity guessed from Poisson's ratio. In our test on 51 measured crystals, with r²SCAN's elastic constants, Slack's was typically off by a factor of 2.6, either way. The ground state's own program gives the stresses. Our own scripts fit the elastic constants to them, and apply the published formulas."}, "structure": {"cell": {"a": 5.994}, "sites": [["Ni", "4a", 0, 0, 0], ["Se", "8c", 0.3795, 0.3795, 0.3795]], "relaxed_in": "revPBE", "starting_structure": "a measured one from the Crystallography Open Database"}, "values": {"longitudinal_sound_speed_of_a_polycrystal_in_km/s": 4.15, "shear_sound_speed_of_a_polycrystal_in_km/s": 2.26, "Debye_mean_of_the_sound_speeds_in_km/s": 2.52, "highest_sound_speed_in_any_direction_in_km/s": 4.21, "lowest_sound_speed_in_any_direction_in_km/s": 2.15, "acoustic_impedance_of_a_polycrystal_in_MRayl": 27.7, "Debye_temperature_from_the_elastic_constants_in_K": 287, "least_lattice_thermal_conductivity_at_300_K_by_Cahill's_model_in_W/(m_K)": 0.66, "lattice_thermal_conductivity_at_300_K_by_Slack's_formula_in_W/(m_K)": null}, "notes_on_the_results": {"notes": ["Sound, from the elastic constants by the DFT code's revPBE: in a polycrystal 4.15 km/s lengthwise and 2.26 in shear, from a bulk modulus of 69.2 GPa, a shear modulus of 34.2 GPa and a density of 6.68 g/cm³. Its acoustic impedance is 27.7 MRayl.", "The three waves' speeds in km/s are 4.07, 2.34 and 2.34 along a. Over all directions they range from 2.15 to 4.21.", "Debye temperature: 287 K, from a mean speed of 2.52 km/s, which is over the single crystal's directions and weights the slowest waves most.", "Cahill's model gives 0.66 W/(m K) at 300 K for the conductivity that its lattice would have as a glass, which is roughly the least that it could have.", "In revPBE it is a metal, whose electrons carry and scatter heat, so Slack's estimate is left out."]}, "run_times": {"this_calculation": ["revPBE relaxation in a fixed cell for the elastic constants, 2 runs (12 atoms, 12×12×12 k-mesh): 2.3 min (4 steps) and 6.6 min (6 steps) on 16 vCPUs."]}}